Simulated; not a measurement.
{"formula": "Ba2Pt6ZnSi", "space_group": "R-3m", "property": "optical response and colour of a metal", "method": {"name": "r²SCAN", "program": "dft", "known_error": "In our tests on 21 metals, its reflectance near 633 nm missed the measured one by 4 percentage points in the median, but by 19 to 28 in copper, TiN and AuAl₂, and in an earlier test by 38 in VN."}, "notes": ["The spectrum is that of independent particles, without local fields or spin–orbit coupling. The free electrons' damping isn't calculated, but taken as 0.1 eV. The transitions between bands are smeared by 0.1 eV, and their lifetimes, which would smooth peaks and dips, are left out.", "A reflectance is a flat surface's at normal incidence, and the colour is that of its mirror reflection in daylight. They and ε are means over polarisations. The film is free-standing and has that mean ε, and the sunlight is AM1.5G. The sphere is far smaller than the wavelength, and a value for a range is a mean over photon energy. The dip is the lowest clear local minimum from 390 to 750 nm, and its place is only rough.", "The lowest plasmon is taken as the first energy at which ε₁ rises through zero with an ε₂ under 2, or under 5 if that zero is sharp. The strongest peak of energy loss can lie far higher. Over 8 eV ε₁ often grazes zero, so the plasmon can be many eV wide, and another zero could have counted. Its energy hasn't been tested against measurement."], "structure": {"cell": {"a": 6.586, "c": 17.114}, "sites": [["Ba", "6c", 0, 0, 0.2919], ["Pt", "18h", 0.1356, 0.8644, 0.1206], ["Zn", "3a", 0, 0, 0], ["Si", "3b", 0, 0, 0.5]], "relaxed_in": "r²SCAN", "starting_structure": "a calculated one from the Alexandria database"}, "values": {"unscreened_plasma_energy_of_free_electrons_eV": 2.69, "least_unscreened_plasma_energy_over_polarisations_eV": 1.15, "polarisation_of_plasmon_and_onset": "across c", "lowest_plasmon_eV": 19.8, "interband_onset_eV": null, "reflectance_percent": {"450 nm": 55, "550 nm": 50, "633 nm": 52, "650 nm": 52}, "permittivity_at_633_nm": {"ε1": 3.8, "ε2": 21}, "dip_in_reflectance": {"wavelength_nm": 720, "reflectance_percent": 49}, "interband_ε2": {"0.5 eV": 53, "0.75 eV": 30, "1 eV": 23, "1.25 eV": 21, "1.5 eV": 19, "2 eV": 20, "3 eV": 13, "5 eV": 5.6}, "colour_CIELAB": {"L*": 77, "a*": 3, "b*": -3, "C*": 4}, "sunlight_absorbed_by_an_opaque_piece_percent": 47, "daylight_through_a_10_nm_film_percent": 25, "width_of_hyperbolic_range_eV": 0.0, "absorption_of_a_small_sphere_in_water_um2_per_um3": {"400 to 700 nm": 14, "700 to 1350 nm": 5.3}, "mean_interband_ε2_from_800_to_2500_nm": 27}, "ground_state": {"method": "r²SCAN", "program": "dft", "energy_above_hull_meV_per_atom": 47, "magnetic_order": "none"}, "notes_on_the_results": {"notes": ["The free electrons' plasma energy is 2.69 eV (3.2 across c and 1.1 along c). The plasmon is given for light polarised across c, where the crystal conducts best. That polarisation's ε₁ first rises through zero at 1.41 eV, but with an ε₂ of 23 that is too damped to count as a plasmon. The lowest zero that is sharp, or has little loss, is the plasmon at 19.80 eV.", "For light polarised across c, the ε₂ of the transitions between bands is already over 1 at 0.3 eV, the lowest energy that is looked at, so no onset is given. A clear window, in which it stays under 1 just above the plasmon, is looked for only where the plasmon lies under 5 eV.", "At 633 nm, by axis, ε is −0.01 + 23i across c and 11 + 17i along c. Depending on the polarisation, it reflects 56% across c and 45% along c, a contrast of 11 points.", "The absorption of a small sphere of it in water has no strong, clear peak between 0.5 and 5 eV, but rises to 76 μm² per μm³ by 5 eV. The sphere's plasmon needs ε₁ near −3.5 and a small ε₂.", "From 1.96 eV to 3.84 eV, ε₁ is negative for one polarisation and positive for another, and that is the widest of several such stretches. But to count as hyperbolic it has to be larger in size than ε₂ in both, and no such range is 0.05 eV wide. Within that stretch it comes nearest at 2.73 eV, where ε is −7.1 + 15i across c and 6.9 + 15i along c."]}, "run_times": {"this_property": ["r²SCAN single point with independent-particle optics (10 atoms, 7×7×7 k-mesh, 175 bands, k·p interpolation between the k-points): 2.7 min on 4 vCPUs (AMD EPYC)."]}}